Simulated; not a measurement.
{"formula": "Ba2GaSe4", "space_group": "P2_1/c", "property": "effective masses", "method": {"name": "r²SCAN+rVV10 without spin–orbit coupling or phonons, as the bare bands' conductivity masses, averaged over each edge's carriers at 300 K", "program": "The DFT code and BoltzTraP2 26.3.1", "known_error": "In our tests against HSE06 with spin–orbit coupling, r²SCAN's mean masses were 8% off for the electrons of 12 semiconductors and 13% off for the holes of nine, which were mostly too light."}, "notes": ["A carrier's mass is the harmonic mean over directions.", "The distance to the next band is the least at one k-point, among the states within 0.1 eV of the edge.", "Spin–orbit coupling splits a degenerate valence top, and can make the holes' density-of-states mass lighter.", "Values are capped at 50 mₑ. A heavier mass is only rough, and the interpolation's noise can make it far too light.", "Coordinates of k are in the reciprocal axes of the conventional cell.", "The remaining notes are on the crystal's structure and ground state.", "The gap in r²SCAN+rVV10 is typically 20 to 30% too narrow, by our tests."], "structure": {"cell": {"a": 13.229, "b": 6.438, "c": 20.62, "beta": 104.36}, "sites": [["Ba", "4e", 0.0264, 0.2316, 0.1873], ["Ba", "4e", 0.1188, 0.2373, 0.4621], ["Ba", "4e", 0.3534, 0.7437, 0.451], ["Ba", "4e", 0.3929, 0.2353, 0.2839], ["Ga", "4e", 0.1964, 0.6826, 0.6], ["Ga", "4e", 0.3858, 0.1767, 0.5982], ["Se", "4e", 0.0809, 0.7264, 0.1653], ["Se", "4e", 0.1092, 0.7355, 0.4823], ["Se", "4e", 0.1868, 0.049, 0.3255], ["Se", "4e", 0.1879, 0.0795, 0.8248], ["Se", "4e", 0.2289, 0.1893, 0.1261], ["Se", "4e", 0.3727, 0.6953, 0.1161], ["Se", "4e", 0.3844, 0.2461, 0.4852], ["Se", "4e", 0.4571, 0.7354, 0.3214]], "relaxed_in": "r²SCAN+rVV10", "starting_structure": "a calculated one from the Materials Project"}, "values": {"electron_mass_mₑ": 0.72, "electron_masses_by_direction_mₑ": {"along b": 0.26, "at 13° from [10−1]": 4.7, "at 12° from [101]": 6.6}, "electron_density_of_states_mass_mₑ": 2.0, "effective_density_of_conduction_states_at_300_K_per_cm3": 7.1e+19, "conduction_bottom_at": "zone-boundary point k = (0, 0.5, 0)", "distance_to_the_next_conduction_band_eV": 0.0, "hole_mass_mₑ": 1.6, "hole_masses_by_direction_mₑ": {"along c": 0.8, "along b": 1.7, "normal to the bc plane": "over 50"}, "hole_density_of_states_mass_mₑ": 3.8, "effective_density_of_valence_states_at_300_K_per_cm3": 1.9e+20, "valence_top_at": "zone-boundary point k = (0, 0.5, 0)", "distance_to_the_next_valence_band_eV": 0.0}, "ground_state": {"method": "r²SCAN+rVV10", "program": "dft", "energy_above_hull_meV_per_atom": 0, "magnetic_order": "none"}, "notes_on_the_results": {"notes": ["Two bands meet at the conduction bottom, to within 5 meV.", "Holes, whose edge lies at the zone-boundary point k = (0, 0.5, 0): 0.80 mₑ along c, 1.74 along b and 81 normal to the bc plane, with a harmonic mean of 1.63. Their density-of-states mass, with all bands and valleys, is 3.79 mₑ. Two bands meet at the edge, to within 5 meV."]}, "run_times": {"this_property": ["r²SCAN+rVV10 single point with band energies, 6 runs (56 atoms, 8 k-points): from 52 s (bands at 18 k-points) to 11 min (bands at 320 k-points) on 16 vCPUs (AMD EPYC), summing to 42 min.", "BoltzTraP2, band interpolation and Boltzmann transport (56 atoms, 12 bands, 608 irreducible k-points): 7 s on 4 vCPUs (AMD EPYC).", "Together these used 11 vCPU-hours."]}}